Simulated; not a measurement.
{"title": "On amorphous AlF₃, one Al atom takes 1 PMe₃", "sort": "ligand addition", "process": "A model of a step in thermal atomic layer etching. Materials and reagents are varied systematically, so this pair needn't be a known or workable etch.", "surface": "amorphous AlF₃. The reacting atom is one of the top Al atoms, chosen for its low coordination. It starts with 5 F as neighbours, of which 1 F is terminal.", "notation": "Each energy is that of its equation's right side less the left, so it's negative where energy is released. What isn't in square brackets is a gas. PMe₃ is trimethylphosphine.", "series": [{"series": "On fluorides and fluorinated surfaces, a metal atom takes 1 PMe₃", "what_changes": "the surface", "here": "amorphous AlF₃"}, {"series": "On surfaces of AlF₃, a metal atom takes 1 PMe₃", "what_changes": "the face or the site", "here": "amorphous AlF₃"}, {"series": "On amorphous AlF₃, one Al atom takes 1 of a neutral base", "what_changes": "the ligand", "here": "PMe₃"}, {"series": "On amorphous AlF₃, one Al atom takes one PMe₃ after another", "what_changes": "their number", "here": 1}], "method": {"slab": "The slab is the lowest of 16 melts that were quenched within about 25 ps by the learned potential PET-MAD with D3(BJ). Both its sides were relaxed in r²SCAN+rVV10 before its lowest atoms were held. For this record DFT relaxed all but the 46 held atoms of the slab's 104 (Al₂₆F₇₈), in a periodic cell of 11.80 by 11.80 Å at 90° (1.39 nm²) that is 30 Å high.", "dft": "Plane-wave PAW DFT in our DFT code, with a cutoff of 570 eV (around which the plane waves fade out), the Γ point alone, Gaussian smearing of 0.02 eV and a dipole correction. Each gas is one molecule in a box, at the same cutoff. Structures were converged on r²SCAN+rVV10's own forces, to 0.03 eV/Å unless a doubt says otherwise, by our optimiser, in which a learned potential only chooses the next point. Each energy is then a single point with a search for lower electronic states, magnetic ones included. The values in HSE06-D3(BJ), rev-vdW-DF2, RPBE and ωB97M-V are such single points on r²SCAN+rVV10's structures, and not those methods' own minima or saddles. RPBE has no dispersion term, so can put a state that dispersion binds, as it does a large adsorbed molecule, far too high.", "search": "Each changed surface was searched with the potential PET-MAD-S 1.6, learned from r²SCAN without spin, with D3(BJ) added, in 144 to 576 relaxations from random starts, short hot dynamics, ligands placed anew and hops of anions. Only forms in which every ligand is whole and bonded to the reacting atom, and no other metal atom has moved by over 1.6 Å, were counted. Those counts include a deeper search, from new starts and with more moves of anions, for the surface without its Al atom and 3 F. The vacancy was also searched without the limit on moves, which gained 0.1 eV at most. More starts were then made from these states' forms and their relatives' (with other ligands, or more or fewer, on this slab or a like one), and most were first relaxed and ranked with a second learned potential. Such a start led DFT to the given form of [the surface with 1 PMe₃ on its Al atom]. This record's counts and times leave out that ranking, and the starts that weren't kept. Molecules' shapes and spins were searched with the learned potential OrbMol-v2. DFT relaxed the lowest one or few of each, and its own lowest is given. A lower form may exist."}, "known_errors": ["This sort of step hasn't been checked against measurements on surfaces.", "A search with twice the effort and another seed led DFT to a form of one of the changed surfaces over 0.1 eV lower in 11 of 46 repeated cases (by up to 1.33 eV). Those repeats were made without any deeper search. On halides, slabs with 1.5 to 2.1 times the atoms changed 12 cases' energies by 0.076 eV on average (2.1% of their mean size), and by at most 0.22. VASP, on the same structures and where it found the same total moments, changed 26 cases' energies by 0.035 eV on average (1.3% of their mean size), and by at most 0.18. A finer k-mesh changed 24 cases' energies by 0.007 eV on average (0.2% of their mean size), and by at most 0.08.", "With two or more ligands on the atom, one search alone can miss a far lower form. ", "Molecules and crystals passed our check of the changes between like cases, against measured or tabulated enthalpies, which include the vibrations that these energies lack. r²SCAN+rVV10's mean errors, with their shares of the enthalpies' mean size, were 0.17 eV (5%) for 19 sublimations of halides, 0.10 eV (9%) for 13 gaseous dimers and adducts, 0.31 eV (33%) for 9 gas reactions that each exchange two to four F for Cl (half of it from InF₃ alone) and 0.33 eV (35%) for 4 reactions that form gaseous acetylacetonates. In the first two groups its values mostly lie above the enthalpies. On r²SCAN+rVV10's structures the four shares were 4, 8, 50 and 52% in HSE06-D3(BJ); 11, 10, 39 and 46% in rev-vdW-DF2; 43, 42, 41 and 53% in RPBE; 4, 5, 35 and 24% in ωB97M-V.", "Energies are electronic ones, extrapolated to no smearing, with no zero-point, thermal or entropy terms and no spin–orbit coupling. They hold for this slab and coverage, and the slab's size wasn't varied for this case.", "These are differences between minima. No barrier was calculated, nor any decomposition of the ligands, and each gas is the one written molecule, though some would condense or form larger ones."], "doubts": ["An amorphous surface has many unlike sites, and this is one site of one small model."], "values": [{"quantity": "energy to take up the last ligand", "definition": "[the starting surface] + PMe₃ → [the surface with 1 PMe₃ on its Al atom]", "eV": {"r²SCAN+rVV10": -1.41, "HSE06-D3(BJ)": -1.46, "rev-vdW-DF2": -1.24, "RPBE": -0.63, "ωB97M-V": -1.3}, "agreement": "The 4 methods with dispersion agree on the sign, and span 0.22 eV, or 16% of r²SCAN+rVV10's value. RPBE, without dispersion, has the same sign as r²SCAN+rVV10."}, {"quantity": "energy for the atom to leave with its ligands", "definition": "[the surface with 1 PMe₃ on its Al atom] → [the surface without its Al atom and 3 F] + AlF₃(PMe₃)", "eV": {"r²SCAN+rVV10": 4.13, "HSE06-D3(BJ)": 3.72, "rev-vdW-DF2": 3.42, "RPBE": 1.75, "ωB97M-V": 3.97}, "agreement": "The 4 methods with dispersion agree on the sign, and span 0.71 eV, or 17% of r²SCAN+rVV10's value. RPBE, without dispersion, has the same sign as r²SCAN+rVV10."}, {"quantity": "energy for the atom to leave as its plain halide", "definition": "[the starting surface] → [the surface without its Al atom and 3 F] + AlF₃", "eV": {"r²SCAN+rVV10": 4.39, "HSE06-D3(BJ)": 3.93, "rev-vdW-DF2": 3.69, "RPBE": 2.43, "ωB97M-V": 4.2}, "agreement": "The 4 methods with dispersion agree on the sign, and span 0.70 eV, or 16% of r²SCAN+rVV10's value. RPBE, without dispersion, has the same sign as r²SCAN+rVV10."}, {"quantity": "energy of the whole removal from this site", "definition": "[the starting surface] + PMe₃ → [the surface without its Al atom and 3 F] + AlF₃(PMe₃)", "eV": {"r²SCAN+rVV10": 2.71, "HSE06-D3(BJ)": 2.26, "rev-vdW-DF2": 2.18, "RPBE": 1.12, "ωB97M-V": 2.67}, "agreement": "The 4 methods with dispersion agree on the sign, and span 0.53 eV, or 20% of r²SCAN+rVV10's value. RPBE, without dispersion, has the same sign as r²SCAN+rVV10."}], "notes": ["In the search for the surface with 1 PMe₃ on its Al atom, the learned potential met a form 0.71 eV below the given one, in which a ligand was no longer bonded to the reacting atom, and which DFT didn't calculate. That form was passed over, so the state may be metastable.", "With 1 PMe₃, 1 of the surface's own F has gone to a new site, and that state's energy includes this, on which the methods can differ much."], "states": {"about": "All of these are r²SCAN+rVV10's, unless a key names another method. An atom's number is its place in the cell, and a bonded neighbour is any atom within about 1.3 times the sum of the covalent radii. A slab's gap and edges are those of the whole thin slab at its k-points, surface states and underside included, so they aren't the material's own. Where a molecule has no bound empty level, its LUMO is a state of its box. The dipole is the whole cell's, and is positive where its positive end is on top. Numbers differ from state to state. Positions are those of the reacting atom, its ligands and their bonded neighbours, or of the atoms around a vacancy, with the vacuum along +z.", "each": [{"state": "the starting surface", "formula": "Al₂₆F₇₈", "bonded_neighbours_Å": {"Al17": "F99 1.64, F79 1.80, F37 1.80, F102 1.83, F95 1.86"}, "bonds_that_tie_it_to_the_surface_Å": {"Al17": [1.8, 1.8, 1.83, 1.86]}, "bader_charges_e": {"Al17": 2.64}, "gap_eV": {"r²SCAN+rVV10": 6.56, "HSE06-D3(BJ)": 7.94}, "band_edges_from_the_vacuum_eV": {"r²SCAN+rVV10": {"highest_filled": -9.36, "lowest_empty": -2.8}, "HSE06-D3(BJ)": {"highest_filled": -10.57, "lowest_empty": -2.63}}, "dipole_e_Å": 0.62, "positions_Å": "Al17 8.90 16.93 15.01; F37 7.12 16.92 14.73; F79 10.69 17.07 14.83; F95 8.91 18.77 14.82; F99 8.87 16.38 16.55; F102 8.98 15.66 13.69"}, {"state": "the surface with 1 PMe₃ on its Al atom", "formula": "Al₂₆PC₃H₉F₇₈", "other_starts_relaxed_by_dft_lie_higher_by_eV": [0.27, 0.27], "bonded_neighbours_Å": {"Al17": "F79 1.77, F37 1.78, F102 1.80, F95 1.83, P105 2.39"}, "bonds_that_tie_it_to_the_surface_Å": {"Al17": [1.77, 1.78, 1.8, 1.83]}, "ligands'_bonds_to_metal_atoms_Å": ["PMe₃: P105–Al17 2.39"], "rise_from_its_starting_place_Å": -0.17, "bader_charges_e": {"Al17": 2.58, "P105": 1.54, "sum over the ligands": 0.16}, "gap_eV": {"r²SCAN+rVV10": 6.53, "HSE06-D3(BJ)": 7.77}, "band_edges_from_the_vacuum_eV": {"r²SCAN+rVV10": {"highest_filled": -7.6, "lowest_empty": -1.07}, "HSE06-D3(BJ)": {"highest_filled": -8.72, "lowest_empty": -0.95}}, "dipole_e_Å": 2.02, "positions_Å": "Al17 8.87 17.00 14.84; F37 7.09 16.96 14.81; F79 10.64 17.09 14.82; F95 8.89 18.83 14.88; F102 8.91 15.68 13.63; P105 8.92 15.82 16.92; C106 8.43 14.10 16.61; C107 7.76 16.47 18.15; C108 10.56 15.75 17.68; H109 7.46 14.08 16.11; H110 8.38 13.55 17.55; H111 9.18 13.64 15.97; H112 6.75 16.48 17.72; H113 7.76 15.84 19.04; H114 8.03 17.49 18.42; H115 11.23 15.20 17.01; H116 10.95 16.75 17.83; H117 10.51 15.22 18.63"}, {"state": "PMe₃", "formula": "PC₃H₉", "bader_charges_e": {"P1": 1.6}}, {"state": "the surface without its Al atom and 3 F", "formula": "Al₂₅F₇₅", "other_starts_relaxed_by_dft_lie_higher_by_eV": [0.28, 0.29, 0.43, 0.45, 0.72], "bonded_neighbours_Å": {"F36": "Al21 1.72, Al14 1.96", "F92": "Al14 1.66", "Al10": "F100 1.73, F44 1.73, F66 1.75, F70 1.76, F59 1.83", "Al14": "F92 1.66, F35 1.85, F45 1.86, F66 1.86, F89 1.87, F36 1.96", "Al21": "F26 1.71, F36 1.72, F37 1.75, F42 1.80, F75 1.82", "Al23": "F76 1.71, F97 1.73, F59 1.74, F96 1.76, F34 1.80", "F96": "Al23 1.76, Al16 1.88", "Al16": "F30 1.63, F87 1.76, F88 1.80, F81 1.87, F96 1.88"}, "gap_eV": {"r²SCAN+rVV10": 6.15, "HSE06-D3(BJ)": 7.52}, "dipole_e_Å": 0.1, "positions_Å": "Al10 11.56 5.80 13.32; Al14 8.76 7.96 13.40; Al16 12.35 1.02 14.53; Al21 5.82 6.28 13.56; Al23 10.15 2.70 12.50; F36 7.53 6.43 13.46; F92 8.89 7.92 15.05; F96 10.89 2.07 13.97"}, {"state": "AlF₃(PMe₃)", "formula": "AlPC₃H₉F₃", "bonded_neighbours_Å": {"Al1": "F3 1.66, F4 1.66, F2 1.66, P5 2.42"}, "bader_charges_e": {"Al1": 2.56, "F2": -0.89, "F3": -0.89, "F4": -0.89, "P5": 1.58}, "homo_lumo_gap_eV": {"r²SCAN+rVV10": 7.04, "HSE06-D3(BJ)": 7.3}, "positions_Å": "Al1 8.47 10.64 9.59; F2 6.98 10.59 10.33; F3 8.64 11.78 8.39; F4 9.78 10.44 10.59; P5 8.47 8.58 8.34; C6 7.20 8.53 7.04; C7 8.15 7.12 9.37; C8 10.03 8.24 7.49; H9 6.22 8.66 7.50; H10 7.23 7.59 6.49; H11 7.36 9.36 6.35; H12 8.15 6.21 8.77; H13 7.19 7.23 9.86; H14 8.92 7.05 10.13; H15 10.84 8.20 8.22; H16 9.99 7.30 6.94; H17 10.25 9.06 6.80"}, {"state": "AlF₃", "formula": "AlF₃", "bonded_neighbours_Å": {"Al1": "F4 1.63, F3 1.63, F2 1.63"}, "bader_charges_e": {"Al1": 2.6, "F4": -0.87}}]}, "run_times": ["r²SCAN+rVV10 relaxation in our DFT code, with the learned potential PET-MAD choosing the steps, 15 runs (100 to 117 atoms): 39 to 138 s each on 16 vCPUs (AMD EPYC, AMD EPYC 9755, Intel Xeon).", "r²SCAN+rVV10 single point in our DFT code, with a search for lower electronic states, 15 runs (100 to 117 atoms): 46 to 218 s each on 16 vCPUs (AMD EPYC, AMD EPYC 9755, Intel Xeon).", "search for low forms with the learned potential PET-MAD and D3(BJ), 3 runs (100 to 117 atoms): 1,749 to 2,497 s each on 16 vCPUs (AMD EPYC).", "search for low forms with the learned potential PET-MAD and D3(BJ), 4 runs (100 to 104 atoms): 1,318 to 2,254 s each on 32 vCPUs (AMD EPYC).", "rev-vdW-DF2 single point in our DFT code, with a search for lower electronic states, 4 runs (100 to 117 atoms): 31 to 79 s each on 16 vCPUs (AMD EPYC, AMD EPYC 9755).", "RPBE single point in our DFT code, with a search for lower electronic states, 4 runs (100 to 117 atoms): 21 to 107 s each on 16 vCPUs (AMD EPYC, AMD EPYC 9755, Intel Xeon).", "HSE06-D3(BJ) single point in our DFT code, with a search for lower electronic states, 2 runs (100 to 104 atoms): 11 s each on one H200.", "ωB97M-V single point in our DFT code, with a search for lower electronic states, 2 runs (100 to 104 atoms): 31 to 33 s each on one H200.", "HSE06-D3(BJ) single point in our DFT code, with a search for lower electronic states, 2 runs (100 to 117 atoms): 17 s each on one H100.", "ωB97M-V single point in our DFT code, with a search for lower electronic states, 2 runs (100 to 117 atoms): 29 to 36 s each on one H100.", "search for a molecule's low forms with the learned potential OrbMol-v2, 3 runs (4 to 17 atoms): 17 to 47 s each on 8 vCPUs (AMD EPYC).", "r²SCAN+rVV10 relaxation of a molecule in our DFT code, with the learned potential OrbMol-v2 choosing the steps, 3 runs (4 to 17 atoms): 13 to 58 s each on 16 vCPUs (AMD EPYC).", "r²SCAN+rVV10 single point of a molecule in our DFT code, with a search for lower electronic states, 3 runs (4 to 17 atoms): 29 to 59 s each on 8 vCPUs (AMD EPYC).", "rev-vdW-DF2 single point of a molecule in our DFT code, with a search for lower electronic states, 3 runs (4 to 17 atoms): 18 to 78 s each on 8 vCPUs (AMD EPYC).", "RPBE single point of a molecule in our DFT code, with a search for lower electronic states, 3 runs (4 to 17 atoms): 10 to 36 s each on 8 vCPUs (AMD EPYC).", "HSE06-D3(BJ) single point of a molecule in our DFT code, with a search for lower electronic states, 2 runs (4 to 13 atoms): 20 to 32 s each on 8 vCPUs (AMD EPYC).", "ωB97M-V single point of a molecule in our DFT code, with a search for lower electronic states, 2 runs (4 to 13 atoms): 63 to 83 s each on 8 vCPUs (AMD EPYC).", "HSE06-D3(BJ) single point of a molecule in our DFT code, with a search for lower electronic states (17 atoms): 13 s on one H200.", "ωB97M-V single point of a molecule in our DFT code, with a search for lower electronic states (17 atoms): 24 s on one H200."]}